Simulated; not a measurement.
{"fragment": "CHCHCHCHCH", "formula": "C5H5", "covered_by": "CO*, 4 in the cell, or 4.0 a nm²", "face": "Rh(111)", "about": "Part of a network of reactions for the thermal atomic layer deposition of Rh on itself. The slab was cut from the crystal at rev-vdW-DF2's lattice (a = 3.811 Å), and is 6.6 Å thick, with its lowest 50% of atoms held. In rev-vdW-DF2's tests of this slab with Cl, CO and an adatom, a finer k-mesh than the energies' moved an energy of adsorption by up to 0.01 eV (0.6%), a wider cell (where the site was the same) by 0.04 eV (2.1%), and more held layers by 0.06 eV (3.0%), where the percentages are of those energies' mean size. The clean slab has no moment in rev-vdW-DF2, but r²SCAN+rVV10 has a magnetic state that is 3 meV an atom lower, which isn't used.", "method": "Plane-wave PAW DFT in our DFT code. rev-vdW-DF2 made the structures and vibrations, from starts that learned potentials proposed, and r²SCAN+rVV10, optB88-vdW and RPBE are single points on those structures. optB88-vdW is close kin to rev-vdW-DF2, so their agreement shows little. RPBE has no dispersion, so it binds large fragments too weakly, to the slab and to each other. A star marks what is adsorbed. Energies are electronic, with no zero-point energy unless they say so. PET-MAD ran with D3 dispersion. The slab is Rh64, with its lowest 32 atoms held, in a cell of 1.01 nm² by 22.5 Å, with a dipole correction. Its k-mesh is 2×2 shifted for structures and 3×3 shifted for energies, which are extrapolated from a Gaussian smearing of 0.2 eV. Each energy had a search for lower electronic states. rev-vdW-DF2's also tested for a magnet, and the other methods have spin only where it found one. In a bond or a structure the slab's atoms are marked (s) and the layer's (l), and z is from the slab's highest atom under the layer alone. Atoms count as bonded within 1.22 times the sum of their covalent radii plus 0.1 Å, and hollows of different stacking aren't told apart. Wavenumbers are with the slab held still, so by the reduced mass the stretch of a bond to one of its atoms is too low, by up to about half where that atom is much the lighter. The layer is held still too, so the stretch of a heavy atom's bond to one of its light atoms can be several times too low. The layer's copies are spectators, and whatever the equation names is added to them. Every structure has that same count, which stay whole on the slab but are arranged anew, and its energy is taken against the layer alone, as its own search arranged it, which needn't be the lowest way. What is added can squeeze the spectators into the rest of a small cell, which can cost more than on a wide face at this coverage. Only a metal atom that is added, bare or in a complex, may bond to spectators, and not if one of its ligands is their like. Any other bond to one counts as another species, and so as another step. Whether such a layer would form, or last at a process's temperature, isn't tested here.", "the_layer_alone_in_rev-vdW-DF2": {"copies_by_their_bonds": {"C to 3 Rh": 4}}, "known_errors": ["Against 9 binding energies of H, O and small molecules on Ru, Rh and Ir, derived from measurements, the mean absolute error was 0.33 eV (29% of the mean size) in rev-vdW-DF2, 0.49 (43%) in r²SCAN+rVV10, 0.33 (29%) in optB88-vdW and 0.29 (25%) in RPBE. In rev-vdW-DF2, all of them were too strong. RPBE's error is mostly that of NH₃ and two alkanes, which it binds too weakly or not at all. In rev-vdW-DF2, 7 differences between them of over 0.2 eV (0.61 on average) were 25% off, and 100% had the right sign. So rev-vdW-DF2 missed our pass mark (0.2 eV and 25%, with differences under 50% off and 85% right in sign). Trends between faces are barely tested. No measured case had a halogen, a precursor or a large ligand, or was on Mo or a compound.", "That check is of clean faces. Among spectators only two values were checked, water's binding among O on Ru and CO's barrier to burning among O on Rh (with 0.44 of a layer, against the measured 0.5), and the mean absolute error was 0.18 eV (20% of the mean size) in rev-vdW-DF2, 0.33 (37%) in r²SCAN+rVV10, 0.18 (21%) in optB88-vdW and 0.27 (30%) in RPBE. These are too few for a pass.", "A lower arrangement may exist. A fragment that is no step's reactant has seldom had such a start.", "Of 161 random states and tops on covered faces, a search twice as long from another seed found one lower by over 0.1 eV for 29 (18%), by 1.12 eV at most, and only a higher one for 25. It found one for 1 of the 2 that had none.", "In 14 random cases with no spin in the narrower cells, VASP's r²SCAN+rVV10 gave the saddles' heights over their two ends within 0.008 eV of this program's on average (1.0% of their mean size), and 0.04 eV at worst."], "search": "The learned potential PET-MAD relaxed 56 starts, and then 32 changes to the lowest. Some were set aside, as it broke up (9 starts). Another learned potential relaxed the lowest again. DFT relaxed 5 of the proposed structures.", "reaction": "5 CH4(g) → CHCHCHCHCH* + 7.5 H2(g)", "its_energy_eV": {"covered": {"rev-vdW-DF2": 3.81, "r²SCAN+rVV10": 4.17, "optB88-vdW": 3.95, "RPBE": 6.09, "range": "2.28 eV, 51% of their mean size (0.36 eV without RPBE)", "signs": "agree"}, "clean": {"rev-vdW-DF2": 3.96, "r²SCAN+rVV10": 4.32, "optB88-vdW": 4.13, "RPBE": 6.01}}, "rise_from_the_clean_face_eV": {"rev-vdW-DF2": -0.15, "r²SCAN+rVV10": -0.15, "optB88-vdW": -0.18, "RPBE": 0.08, "range": "0.26 eV, 186% of their mean size (0.03 eV without RPBE)", "signs": "differ, but only by RPBE's"}, "in_rev-vdW-DF2": {"bonded": "C to 3 Rh; C to 1 Rh (×3); C to 2 Rh", "bonded_on_the_clean_face": "C to 3 Rh; C to 1 Rh (×3); C to 2 Rh", "bonds_to_the_slab_Å": {"C1–Rh(s)": [2.02, 2.14, 2.29], "C3–Rh(s)": [2.14], "C5–Rh(s)": [2.22], "C7–Rh(s)": [2.21], "C9–Rh(s)": [2.05, 2.05]}, "own_bonds_Å": {"C1–C3": 1.44, "C3–C5": 1.46, "C5–C7": 1.43, "C7–C9": 1.45}, "bader_charge_e": -0.22, "bader_charges_e": {"C1": -0.28, "C3": -0.05, "C5": -0.06, "C7": -0.07, "C9": -0.18}, "work_function_eV": {"the_layer_alone": 6.57, "with_it": 5.73}, "wavenumbers_cm-1": "143 175 287 323 367 411 469 485 524 581 704 736 787 820 865 888 938 980 1061 1081 1140 1170 1316 1350 1378 2750 2981 3013 3028 3066", "to_the_nearest_spectators_Å": ["H4–O(l) 2.77", "H4–O(l) 2.84", "C9–C(l) 2.90"], "structure_Å": "C1 0.00 0.00 1.50; H2 0.89 0.45 2.02; C3 -1.29 0.29 2.06; H4 -1.41 1.15 2.72; C5 -2.32 -0.74 2.15; H6 -3.25 -0.46 2.66; C7 -2.00 -2.13 2.08; H8 -2.67 -2.83 2.60; C9 -0.71 -2.64 1.65; H10 -0.06 -3.13 2.39; Rh(s) -1.26 0.85 0.00; Rh(s) 0.12 -1.51 0.16; Rh(s) 1.44 0.88 -0.06; Rh(s) -2.67 -1.46 0.08; Rh(s) -1.24 -3.80 0.05; O(l) -3.96 2.24 2.65; O(l) -1.12 3.98 2.58; C(l) -1.31 -5.46 1.44"}, "run_times": ["a search for a fragment's layers with the learned potential PET-MAD (104 atoms): 1,546 s on 16 vCPUs (AMD EPYC).", "anneals by molecular dynamics, and relaxations with a learned potential, and not DFT (72 atoms): 79 s on one shared H100.", "relaxations with a learned potential, and not DFT, 2 runs (72 to 82 atoms): 1 to 2 s each on one shared H100.", "rev-vdW-DF2 relaxation of a slab in our DFT code, 9 runs (72 to 82 atoms): 45 to 217 s each on 16 vCPUs (AMD EPYC, Intel Xeon).", "rev-vdW-DF2 single point on a slab in our DFT code, with a search for lower electronic states, 4 runs (72 to 82 atoms): 38 to 962 s each on 16 vCPUs (AMD EPYC, Intel Xeon).", "a search for a fragment's poses with the learned potential PET-MAD (74 atoms): 489 s on 16 vCPUs (AMD EPYC).", "a search for a fragment's poses among spectators with the learned potential PET-MAD (82 atoms): 222 s on 16 vCPUs (AMD EPYC).", "r²SCAN+rVV10 single point on a slab in our DFT code, with a search for lower electronic states, 2 runs (72 to 82 atoms): 148 to 355 s each on 16 vCPUs (AMD EPYC, Intel Xeon).", "optB88-vdW single point on a slab in our DFT code, with a search for lower electronic states, 2 runs (72 to 82 atoms): 69 to 73 s each on 16 vCPUs (Intel Xeon).", "RPBE single point on a slab in our DFT code, with a search for lower electronic states, 2 runs (72 to 82 atoms): 62 to 69 s each on 16 vCPUs (Intel Xeon).", "rev-vdW-DF2 force constants of an adsorbate by finite differences in our DFT code, 2 runs (82 atoms): 355 to 477 s each on 16 vCPUs (AMD EPYC)."]}